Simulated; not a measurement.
{"formula": "InTe2Se", "space_group": "P2_1/m", "property": "relaxed structure and formation energy", "method": {"name": "r²SCAN+rVV10", "program": "dft", "known_error": "On layered crystals in our tests, it missed measured formation enthalpies by 0.08 eV per atom and volumes by 1.9% on average. Its competing phases and elements may have used one too. Put on one zero, their energies agreed within 0.13 meV per atom in nine of ten, but about one magnetic run in fifty ended in another state."}, "notes": ["The values with spin–orbit coupling rest on a further run, with no atom moved. All the others leave it out.", "The hull is built from a list of measured and predicted phases of these elements, in the same method. Most of those were relaxed by a learned potential and then loosely by DFT, which in a few left the potential's cell as it was.", "The states at the Fermi level are averaged over about 0.1 eV.", "A label such as Te1 counts that element's sites, in the structure's order.", "The formation energy is relative to fcc In, trigonal Te and trigonal Se.", "Our list of phases has no other structure of this formula, so none was compared."], "structure": {"cell": {"a": 4.406, "b": 4.289, "c": 12.587, "beta": 90.52}, "sites": [["In", "2e", 0.1025, 0.25, 0.117], ["Te", "2e", 0.2194, 0.25, 0.3411], ["Te", "2e", 0.2811, 0.25, 0.6391], ["Se", "2e", 0.2726, 0.25, 0.915]], "relaxed_in": "r²SCAN+rVV10", "before_relaxation": {"source": "a calculated one from the Alexandria database", "space_group": "P2_1/m", "cell": {"a": 4.565, "b": 4.255, "c": 12.669, "beta": 91.37}, "sites": [["In", "2e", 0.0989, 0.25, 0.118], ["Te", "2e", 0.2256, 0.25, 0.3443], ["Te", "2e", 0.2738, 0.25, 0.6367], ["Se", "2e", 0.2716, 0.25, 0.9157]]}}, "values": {"formation_energy_eV_per_atom": -0.286, "energy_above_hull_meV_per_atom": 85, "cohesive_energy_eV_per_atom": 2.88, "band_gap_eV": 0.0, "states_at_fermi_level_per_eV_per_atom": 0.18, "unenhanced_sommerfeld_coefficient_mJ_per_K2_per_mol_of_atoms": 0.43, "density_g_per_cm3": 6.27, "volume_Å3_per_atom": 29.73, "magnetic_order": "none", "formation_energy_with_spin_orbit_eV_per_atom": -0.285, "band_gap_with_spin_orbit_eV": 0.0, "states_at_fermi_level_with_spin_orbit_per_eV_per_atom": 0.19, "dimensions_of_bonding": 2, "is_polar": false, "nearest_neighbours_Å": {"In–Se": 2.66, "In–Te": 2.86, "Te–Te": 3.08}, "neighbours": {"In": "5 Se (1 at 2.66, 2 at 2.74 and 2 at 3.52 Å) and 1 Te at 2.86 Å", "Te1": "1 In at 2.86 Å and 4 Te (2 at 3.08 and 2 at 3.09 Å)", "Te2": "4 Te (2 at 3.08 and 2 at 3.09 Å)", "Se": "5 In (1 at 2.66, 2 at 2.74 and 2 at 3.52 Å)"}, "shortest_distances_of_other_pairs_Å": {"In–In": 3.75}, "lowest_mixture_of_other_formulas": [{"formula": "In2Se3", "space_group": "I4_1/amd", "share_of_atoms": 0.417, "formation_energy_eV_per_atom": -0.674, "structure_is_by_analogy": true}, {"formula": "In2Te5", "space_group": "I4/m", "share_of_atoms": 0.292, "formation_energy_eV_per_atom": -0.309, "structure_is_by_analogy": true}, {"formula": "Te", "share_of_atoms": 0.292}], "energy_above_that_mixture_meV_per_atom": 85}, "notes_on_the_results": {"notes": ["DFT reaches this structure both by itself and after a learned potential has taken the relaxation's first steps. No distortion of lower symmetry was looked for, except any that an order of spins or orbitals brings, so the crystal may be unstable against one.", "Through its 1 Te and 5 Se, In shares edges with 8 In, and corners with 4 In (In–Se–In 159°).", "The strongest bonds, judged by their lengths, form layers, and the shortest contact between those is Te–Te at 3.76 Å.", "No moments survive from a start with parallel spins."]}, "run_times": {"relaxation_and_ground_state": ["The learned potential PET-MAD, first guess at the structure, which DFT may not use (8 atoms): 12 s on 4 vCPUs (AMD EPYC).", "r²SCAN+rVV10 single point, 4 runs (8 atoms): from 9 s (36 k-points, spin-polarised) to 21 s (140 k-points, spin-polarised, light settings) on 4 vCPUs, summing to 61 s.", "r²SCAN+rVV10 relaxation, 4 runs (8 atoms): from 13 s (60 k-points, 6 steps) to 77 s (168 k-points, 8 steps) on 4 vCPUs (Intel Xeon), summing to 3.0 min.", "r²SCAN+rVV10 relaxation (8 atoms, 378 k-points, 8 steps): 5 s on one H100 GPU.", "r²SCAN+rVV10 single point with band energies (8 atoms, 196 k-points, bands at 270 k-points): 11 s on 16 vCPUs (AMD EPYC).", "r²SCAN+rVV10 single point with density of states (8 atoms, 105 k-points, 840-point k-mesh for the density of states): 25 s on 4 vCPUs (Intel Xeon 6975P-C).", "r²SCAN+rVV10+SOC single point with density of states (8 atoms, 105 k-points, 840-point k-mesh for the density of states): 34 s on 16 vCPUs (AMD EPYC).", "Together these used 31 vCPU-minutes and 5 s of an H100."]}}